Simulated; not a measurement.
{"formula": "AgCuS", "space_group": "Pnma", "property": "effective masses", "method": {"name": "r²SCAN without spin–orbit coupling or phonons, as the bare bands' conductivity masses, averaged over each edge's carriers at 300 K", "program": "The DFT code and BoltzTraP2 26.3.1"}, "notes": ["A carrier's mass is the harmonic mean over directions.", "The distance to the next band is the least at one k-point, among the states within 0.1 eV of the edge.", "The remaining notes are on the crystal's structure and ground state.", "A measured crystal that otherwise matches it is reported with a distortion to a lower symmetry, which the calculated one lacks.", "r²SCAN puts Cu's and Ag's filled d levels too high, so such a compound's gap is typically 0.6 to 1.1 eV too narrow, and can close."], "caution": "Some of these results are doubtful; see the notes after them.", "structure": {"cell": {"a": 8.156, "b": 3.98, "c": 6.577}, "sites": [["Ag", "4c", 0.0127, 0.25, 0.1787], ["Cu", "4c", 0.2401, 0.25, 0.8015], ["S", "4c", 0.2268, 0.25, 0.4519]], "relaxed_in": "r²SCAN", "starting_structure": "a measured one from the Crystallography Open Database"}, "values": {"electron_mass_mₑ": 1.1, "electron_masses_by_direction_mₑ": {"along a": 0.8, "along c": 1.3, "along b": 1.4}, "electron_density_of_states_mass_mₑ": 1.4, "effective_density_of_conduction_states_at_300_K_per_cm3": 4.4e+19, "conduction_bottom_at": "Γ", "distance_to_the_next_conduction_band_eV": 0.67, "hole_mass_mₑ": 0.66, "hole_masses_by_direction_mₑ": {"along b": 0.29, "along c": 1.1, "along a": 4.4}, "hole_density_of_states_mass_mₑ": 1.1, "effective_density_of_valence_states_at_300_K_per_cm3": 2.7e+19, "valence_top_at": "Γ", "distance_to_the_next_valence_band_eV": 0.05}, "ground_state": {"method": "r²SCAN", "program": "dft", "energy_above_hull_meV_per_atom": 17, "magnetic_order": "none"}, "notes_on_the_results": {"notes": ["The gap of these bands, 0.65 eV, is well under HSE06's with spin–orbit coupling, 1.22, so a light band's mass is probably too light.", "The remaining notes are on the crystal's structure and ground state.", "The crystal's relaxation began in space group Pmc2_1 with 12 atoms in the primitive cell, and ended within 0.03 Å of the higher symmetry of space group Pnma."], "on_the_method": {"known_error": "These bands' gap is far from HSE06's, which our tests don't cover, and a light band's mass can then be off by a factor of two or more."}}, "run_times": {"this_property": ["r²SCAN single point with band energies (12 atoms, 108 k-points, bands at 54 k-points): 17 s on 4 vCPUs (AMD EPYC).", "r²SCAN single point with band energies, 5 runs (12 atoms, 108 k-points): from 11 s (bands at 252 k-points) to 31 s (bands at 320 k-points) on 16 vCPUs, summing to 1.7 min.", "BoltzTraP2, band interpolation and Boltzmann transport (12 atoms, 8 bands, 766 irreducible k-points): 21 s on 4 vCPUs (AMD EPYC).", "Together these used 29 vCPU-minutes."]}}